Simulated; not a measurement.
{"formula": "ZrTiMn", "space_group": "Imma", "property": "orbital make-up of the electronic states", "method": {"name": "r²SCAN, with Löwdin's projections of the states", "program": "our DFT code", "known_error": "In our tests on 61 crystals, our DFT code and VASP agreed within 0.05 eV on a centre and 1 point on a share nine times in ten, but another choice of orbitals often changes a share by 10 to 60% of itself, and typically moves a centre by 0.1 eV, or by 0.3 for an early metal's d and 0.7 for a metal's p."}, "notes": ["Our DFT code projects the states on free atoms' orbitals, made orthogonal by Löwdin's method, and our own script averages over energy, so counts and shares are approximate.", "A shell's centre is the mean energy of the middle 80% of its filled states, over all its element's atoms, and its marks are the means around their 10% and 90% points. Its count includes its share of the bonds, so a formally empty shell has one too.", "Energies are from the Fermi level, and states are counted down to −12 eV, or −17 for Zr 4d and Ti 3d. A shell may have gaps between its marks, so its centre is a mean and needn't be a level. Weight in a distant band can pull a mark far out, and the centre too.", "Densities of states are of both spins, and are converged to about 5%, except beside narrow peaks and in dips. Those at the Fermi level are averaged over about 0.1 eV, so beside a steep edge they take in its tail.", "The rest of the states lies in shells that aren't named, such as most elements' outer s, or in no orbital, as between the atoms. Most metals' empty p shells aren't projected on, so their neighbours' counts and shares take in part of that weight.", "The remaining notes are on the crystal's structure and ground state.", "r²SCAN can give a metal moments that are too large, or that the real one lacks, and can choose the wrong order.", "r²SCAN's large moments on Mn made several metals' volumes over 5% too large in our tests."], "structure": {"cell": {"a": 5.392, "b": 5.388, "c": 7.537}, "sites": [["Zr", "4e", 0, 0.25, 0.6216], ["Ti", "4a", 0, 0, 0], ["Mn", "4c", 0.25, 0.25, 0.25]], "relaxed_in": "r²SCAN", "starting_structure": "a calculated one from the Alexandria database"}, "values": {"filled_shells": {"Zr 4d": {"electrons_per_atom": 3.1, "centre_eV": -1.32, "lower_mark_eV": -3.2, "upper_mark_eV": -0.3}, "Ti 3d": {"electrons_per_atom": 3.0, "centre_eV": -1.22, "lower_mark_eV": -3.0, "upper_mark_eV": -0.3}, "Mn 3d": {"electrons_per_atom": 5.6, "centre_eV": -2.49, "lower_mark_eV": -3.4, "upper_mark_eV": -0.8}}, "states_at_the_fermi_level_per_eV_per_atom": 0.99, "mean_states_per_eV_per_atom_in_ranges_from_the_fermi_level": {"−1.5 to 0 eV": 1.33, "−0.3 to 0 eV": 1.01, "0 to 0.3 eV": 1.06, "0 to 1.5 eV": 1.0}, "shares_at_the_fermi_level_percent": {"Ti 3d": 38, "Mn 3d": 28, "Zr 4d": 21, "the rest": 13}, "states_at_the_fermi_level_per_eV_per_atom_of_its_element": {"Zr 4d": 0.62, "Ti 3d": 1.13, "Mn 3d": 0.82}}, "ground_state": {"method": "r²SCAN", "program": "our DFT code", "energy_above_hull_meV_per_atom": 10, "magnetic_order": "ferrimagnetic"}, "notes_on_the_results": {"notes": ["Within 1.5 eV of the Fermi level the density of states, per eV and atom and averaged over about 0.1 eV, is highest (1.93) at −0.55 eV. It stays above half of that from −1.28 to −0.18 eV. Within 1.5 eV of the Fermi level it is lowest (0.54) at +0.65 eV."]}, "run_times": {"this_property": ["Our DFT code, r²SCAN single point with density of states (6 atoms, 9×9×9 k-mesh, 17×17×17 k-mesh for the density of states, spin-polarised): 45 s on 16 vCPUs (AMD EPYC)."]}}